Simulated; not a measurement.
{"formula": "CaPaV2O8", "space_group": "I-4m2", "property": "orbital make-up of the electronic states", "method": {"name": "r²SCAN, with Löwdin's projections of the states", "program": "our DFT code", "known_error": "In our tests on 61 crystals, our DFT code and VASP agreed within 0.05 eV on a centre and 1 point on a share nine times in ten, but another choice of orbitals often changes a share by 10 to 60% of itself, and typically moves a centre by 0.1 eV, or by 0.3 for an early metal's d and 0.7 for a metal's p."}, "notes": ["Our DFT code projects the states on free atoms' orbitals, made orthogonal by Löwdin's method, and our own script averages over energy, so counts and shares are approximate.", "A shell's centre is the mean energy of the middle 80% of its filled states, over all its element's atoms, and its marks are the means around their 10% and 90% points. Its count includes its share of the bonds, so a formally empty shell has one too.", "What a shell has below the lowest energy that is counted, as in the 2s bands of N, O and F, is left out, so its count can be short.", "Energies are from the Fermi level, and states are counted down to −12 eV. A shell may have gaps between its marks, so its centre is a mean and needn't be a level. Weight in a distant band can pull a mark far out, and the centre too.", "In reality the 5f states of Pa are much changed by spin–orbit coupling and by correlation, which are left out, so their figures are only a rough guide.", "Densities of states are of both spins, and are converged to about 5%, except beside narrow peaks and in dips. Those at the Fermi level are averaged over about 0.1 eV, so beside a steep edge they take in its tail.", "The rest of the states lies in shells that aren't named, such as most elements' outer s, or in no orbital, as between the atoms. Most metals' empty p shells aren't projected on, so their neighbours' counts and shares take in part of that weight.", "The empty d shell of Ca is projected on for the shares, and not for the counts.", "The d shells of Ca and Pa are wide enough to take in part of the neighbours' states, so their weight in the filled states and at the Fermi level can be too high.", "The remaining notes are on the crystal's structure and ground state.", "Few compounds of Pa have been made, so a missing competing phase is likelier than usual.", "Without a U, r²SCAN can turn an insulating oxide or halide with moments into a metal.", "r²SCAN can give a metal moments that are too large, or that the real one lacks, and can choose the wrong order."], "caution": "The crystal's structure or ground state is in some doubt; see the notes after the results.", "values": {"filled_shells": {"Pa 6d": {"electrons_per_atom": 1.5, "centre_eV": -6.21, "lower_mark_eV": -7.1, "upper_mark_eV": -4.5}, "Pa 5f": {"electrons_per_atom": 1.5, "centre_eV": -4.27, "lower_mark_eV": -6.0, "upper_mark_eV": -0.1}, "V 3d": {"electrons_per_atom": 3.0, "centre_eV": -5.87, "lower_mark_eV": -7.0, "upper_mark_eV": -2.7}, "O 2p": {"electrons_per_atom": 4.8, "centre_eV": -5.12, "lower_mark_eV": -6.8, "upper_mark_eV": -3.7}}, "states_at_the_fermi_level_per_eV_per_atom": 0.31, "mean_states_per_eV_per_atom_in_ranges_from_the_fermi_level": {"−1.5 to 0 eV": 0.054, "−0.3 to 0 eV": 0.27, "0 to 0.3 eV": 0.23, "0 to 1.5 eV": 1.04}, "shares_at_the_fermi_level_percent": {"V 3d": 54, "Pa 5f": 27, "O 2p": 13, "Pa 6d": 4, "the rest": 2}, "states_at_the_fermi_level_per_eV_per_atom_of_its_element": {"Ca 3d": 0.017, "Pa 6d": 0.13, "Pa 5f": 1.01, "V 3d": 1.0, "O 2p": 0.061}}, "structure": {"cell": {"a": 7.126, "c": 6.385}, "sites": [["Ca", "2a", 0, 0, 0], ["Pa", "2c", 0, 0.5, 0.25], ["V", "2b", 0, 0, 0.5], ["V", "2d", 0, 0.5, 0.75], ["O", "8i", 0.1957, 0, 0.6677], ["O", "8i", 0.3204, 0, 0.0731]], "relaxed_in": "r²SCAN", "starting_structure": "a calculated one from the Alexandria database"}, "ground_state": {"method": "r²SCAN", "program": "our DFT code", "energy_above_hull_meV_per_atom": 22, "magnetic_order": "ferromagnetic"}, "notes_on_the_results": {"notes": ["Within 1.5 eV of the Fermi level the density of states, per eV and atom and averaged over about 0.1 eV, is highest (1.81) at +1.25 eV. It stays above half of that from +0.58 to +1.48 eV. Unaveraged, it is under 0.002, as in a gap or a very light band, from about −3.21 to −0.31 eV.", "The remaining notes are on the crystal's structure and ground state.", "The V ions lie on a symmetry axis and, by a rough count from the net moment, may have their d level partly filled, and no run started from a Jahn–Teller distortion that alternates from ion to ion. So r²SCAN could have missed a gap that needs such a distortion, or an order of the orbitals or charges.", "The ground state's Fermi level lies about 0.3 eV above a gap of about 2.9 eV, with 1 electron between them for every 12 atoms."]}, "run_times": {"this_property": ["Our DFT code, r²SCAN single point with density of states, 2 runs (12 atoms, 8×8×8 k-mesh, 14×14×14 k-mesh for the density of states, spin-polarised): 1.8 to 1.9 min each on 16 vCPUs (Intel Xeon).", "Of these, the runs added for the analysis of the shells (methods run: r²SCAN) used 31 vCPU-minutes.", "Of these, the runs added for the analysis of the Fermi level (methods run: r²SCAN) used 28 vCPU-minutes.", "A calculation may also rest on runs that weren't added for it."]}}